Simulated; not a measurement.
{"formula": "YAu3Al3", "space_group": "P2_1/m", "property": "plasma frequency and Fermi velocity", "method": {"name": "r²SCAN", "program": "The DFT code and BoltzTraP2 26.3.1", "known_error": "In our tests on 28 metals, its plasma frequencies missed the measured ones by 13% in the median and were mostly too high, most of all in the magnets Fe and FeSn, at 1.7 and 2.6 times the measured."}, "notes": ["BoltzTraP2 interpolated the bands from 585 irreducible k-points. The sums over the Fermi surface are at 300 K, without spin–orbit coupling. The plasma frequency is Drude's, unscreened. All electrons are taken to have one mean free path λ, which isn't calculated. Correlations that make electrons heavier are left out."], "structure": {"cell": {"a": 7.007, "b": 4.402, "c": 8.881, "beta": 107.03}, "sites": [["Y", "2e", 0.1547, 0.25, 0.299], ["Au", "2e", 0.0933, 0.25, 0.6362], ["Au", "2e", 0.6743, 0.25, 0.437], ["Au", "2e", 0.7305, 0.25, 0.9423], ["Al", "2e", 0.1003, 0.25, 0.9255], ["Al", "2e", 0.4893, 0.25, 0.6589], ["Al", "2e", 0.5051, 0.25, 0.1241]], "relaxed_in": "r²SCAN", "starting_structure": "a calculated one from the Alexandria database"}, "values": {"plasma_frequency_eV": 4.3, "rms_fermi_velocity_1e5_m_per_s": 6.16, "resistivity_times_mean_free_path_1e-16_ohm_m2": 17.8, "lowest_plasma_frequency_eV": 2.94, "highest_plasma_frequency_eV": 5.95, "resistivity_times_mean_free_path_along_best_axis_1e-16_ohm_m2": 9.39, "resistivity_times_mean_free_path_along_worst_axis_1e-16_ohm_m2": 34.2}, "ground_state": {"method": "r²SCAN", "program": "dft", "energy_above_hull_meV_per_atom": 45, "magnetic_order": "none"}, "notes_on_the_results": {"notes": ["The plasma frequency is 5.95 eV along b, 3.37 at 20° from the normal to the bc plane and 2.94 at 20° from c, with a root mean square of 4.30. On their own k-mesh, these sums have 0.35 states per eV and atom at the Fermi level.", "The resistivity times λ is 9.39 × 10⁻¹⁶ Ω m² along b, 30.6 at 11° from [101] and 34.2 at 3° from [10−1], with a harmonic mean of 17.8."]}, "run_times": {"this_property": ["r²SCAN single point with band energies, 5 runs (14 atoms, 180 k-points): from 13 s (bands at 84 k-points) to 23 s (bands at 585 k-points) on 16 vCPUs (AMD EPYC), summing to 1.7 min.", "BoltzTraP2, band interpolation and Boltzmann transport, 3 runs (14 atoms, 7 bands): from 5 s (84 irreducible k-points) to 6 s (585 irreducible k-points) on 4 vCPUs (AMD EPYC), summing to 17 s.", "Together these used 29 vCPU-minutes."]}}